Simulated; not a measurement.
{"formula": "KCN", "space_group": "Pmmn", "property": "surface energy and band edges", "of": {"face": "(1 0 1)", "termination": "CN, with K at 0.28 Å beneath it as cut"}, "method": {"name": "r²SCAN on a slab, with HSE06 for the band edges that are marked so", "program": "dft", "known_error": "In our tests on ten faces, ionisation energies were on average 0.4 eV off in HSE06 and 0.8 in r²SCAN, and up to 1.1 and 1.7 too low (MgO), and seven faces' affinities 0.3 and 0.4 eV off on average, and up to 0.9 and 1.2; the surface energy is untested."}, "notes": ["The cut breaks 4.9 K–C (3.04 Å) and 4.9 K–N (2.85 Å) bonds per nm², for the two new faces together.", "The slab is bare and stoichiometric. A learned potential (PET-OMat) chose its cut and starting positions, from which r²SCAN relaxed it, with its middle held. A reconstruction may have been missed.", "The remaining notes are on the crystal's structure and ground state.", "The gap in r²SCAN is typically 20 to 30% too narrow, by our tests."], "caution": "Some of these results are doubtful; see the notes after them.", "values": {"surface_energy_J_per_m2": 0.13, "ionisation_energy_eV": 6.55, "electron_affinity_eV": 0.87, "ionisation_energy_hse06_eV": 7.3, "electron_affinity_hse06_eV": 0.41, "gap_at_face_eV": 5.68, "tensile_surface_stress_averaged_over_directions_N_per_m": 0.0, "outer_atoms_move_out_from_slab_middle_A": {"C": -0.18, "N": -0.17}}, "structure": {"origin_choice": 2, "cell": {"a": 4.199, "b": 6.085, "c": 5.3}, "sites": [["K", "2a", 0.25, 0.25, 0.225], ["C", "2b", 0.25, 0.75, 0.3593], ["N", "2b", 0.25, 0.75, 0.1387]], "relaxed_in": "r²SCAN", "starting_structure": "a calculated one from the Materials Cloud three-dimensional crystals database, as copied in the data set Massive Atomic Diversity", "slab": {"atoms": 42, "thickness_A": 23.0, "surface_cell": {"a": 6.08, "b": 6.76, "gamma": 90.0}}}, "ground_state": {"method": "r²SCAN", "program": "dft", "energy_above_hull_meV_per_atom": 121, "magnetic_order": "none"}, "notes_on_the_results": {"notes": ["The face is weakly bound and r²SCAN lacks long-range dispersion forces, so its surface energy may be too low."]}, "run_times": {"this_property": ["The learned potential PET-OMat, first guess at the structure, which DFT may not use (6 atoms): 9 s on 4 vCPUs (AMD EPYC).", "The learned potential PET-OMat, screening and relaxations of candidate slabs, 3 runs (at most 128 atoms): from 86 s (1 face) to 3.9 min (12 faces) on 16 vCPUs, summing to 6.8 min.", "r²SCAN relaxation in a fixed cell, 8 runs (cell with vacuum): from 9 s (42 atoms, 9 k-points, 3 steps) to 40 s (48 atoms, 4 k-points, 8 steps) on 16 vCPUs, summing to 2.7 min.", "r²SCAN single point, 10 runs: from 7 s (6 atoms, 80 k-points) to 58 s (48 atoms, 4 k-points, cell with vacuum) on 4 vCPUs (Intel Xeon), summing to 3.6 min.", "r²SCAN single point, 6 runs (cell with vacuum): from 17 s (72 atoms, 8 k-points) to 63 s (72 atoms, 9 k-points) on 16 vCPUs, summing to 3.0 min.", "r²SCAN single point with band energies, 4 runs (cell with vacuum): from 19 s (24 atoms, 20 k-points, bands at 33 k-points) to 1.9 min (72 atoms, 8 k-points, bands at 14 k-points) on 16 vCPUs (Intel Xeon), summing to 4.8 min.", "r²SCAN single point with band energies, 2 runs (6 atoms, 54 k-points, bands at 1 k-point): 6 s each on 4 vCPUs (Intel Xeon).", "HSE06 single point with band energies (6 atoms, 54 k-points, bands at 3 k-points): 4 s on 16 vCPUs (AMD EPYC).", "HSE06 single point, 4 runs (cell with vacuum): from 15 s (18 atoms, 9 k-points) to 64 s (48 atoms, 4 k-points) on 16 vCPUs, summing to 2.5 min.", "Together these used 5.6 vCPU-hours.", "These runs were for 4 cuts of its faces together."]}}